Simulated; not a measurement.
{"series": "Ir adatoms on Co(0001), under strain", "what_changes": "the biaxial strain", "about": "These values are gathered from the members' own records, and the series may have further members that aren't given here. A pair of members is compared in the methods that have both. The methods disagree on it if two put it in opposite orders, each by more than any stated margin, and it's otherwise too close to tell if one is within that margin. Signs are counted likewise. A percentage is null where the mean size is within the margin. Agreement between methods doesn't show that they're right.", "quantities": [{"quantity": "barrier for hopping, in the easiest direction, in eV", "methods_and_checks": [{"for": ["3% of biaxial compression", "1.5% of biaxial compression", "1.5% of biaxial tension", "3% of biaxial tension"], "about": "Plane-wave PAW in the DFT code. Sites and paths were searched on a learned potential that was corrected to each member's first method, and were converged in every semilocal one, while any hybrid's values are single points. A barrier for hopping is the highest saddle on the lowest route that was found from the adatom's lowest site to a copy of it, less that site's energy. On flat faces, mostly of metals, r²SCAN+rVV10's barriers have a median error of 26% against 87 measurements, which misses our mark of 20%. No strained, capped, alloyed or partly covered metal was among them."}, {"for": ["no strain"], "about": "Plane-wave PAW in the DFT code. Sites and paths were searched on a learned potential that was corrected to each member's first method, and were converged in every semilocal one, while any hybrid's values are single points. A barrier for hopping is the highest saddle on the lowest route that was found from the adatom's lowest site to a copy of it, less that site's energy. On flat faces, mostly of metals, r²SCAN+rVV10's barriers have a median error of 26% against 87 measurements, which misses our mark of 20%."}], "members": [{"member": "3% of biaxial compression", "RPBE": 0.124, "r²SCAN+rVV10": 0.016}, {"member": "1.5% of biaxial compression", "RPBE": 0.141, "r²SCAN+rVV10": 0.04}, {"member": "no strain", "RPBE": 0.149, "r²SCAN+rVV10": 0.055}, {"member": "1.5% of biaxial tension", "RPBE": 0.152, "r²SCAN+rVV10": 0.064}, {"member": "3% of biaxial tension", "RPBE": 0.153, "r²SCAN+rVV10": 0.071}], "agreement": {"margin": 0.02, "r²SCAN+rVV10 against RPBE": {"on_each_member's_sign": {"agree": 4, "disagree": 0, "too_close_to_tell": 1}, "on_each_pair's_order": {"agree": 3, "disagree": 0, "too_close_to_tell": 7}, "mean_difference": -0.0946, "mean_absolute_difference_as_percent_of_the_mean_size": 65.8, "mean_absolute_difference_in_changes_between_members_as_percent_of_their_mean_size": null}}}, {"quantity": "adsorption energy, in eV", "methods_and_checks": ["Plane-wave PAW in the DFT code. Sites and paths were searched on a learned potential that was corrected to each member's first method, and were converged in every semilocal one, while any hybrid's values are single points. An adsorption energy is from the clean slab and the free atom, and is negative where the atom binds. Against 26 measured adsorption energies of metal atoms, nearly all on metals, r²SCAN+rVV10's median error is 26% (0.53 eV; always guessing the measured median gives 15%), and it binds too strongly in 21. That misses our mark of 10%."], "members": [{"member": "3% of biaxial compression", "RPBE": -4.836, "r²SCAN+rVV10": -5.702}, {"member": "1.5% of biaxial compression", "RPBE": -4.916, "r²SCAN+rVV10": -5.779}, {"member": "no strain", "RPBE": -4.974, "r²SCAN+rVV10": -5.848}, {"member": "1.5% of biaxial tension", "RPBE": -5.037, "r²SCAN+rVV10": -5.914}, {"member": "3% of biaxial tension", "RPBE": -5.106, "r²SCAN+rVV10": -5.972}], "agreement": {"margin": 0.02, "r²SCAN+rVV10 against RPBE": {"on_each_member's_sign": {"agree": 5, "disagree": 0}, "on_each_pair's_order": {"agree": 10, "disagree": 0}, "mean_difference": -0.869, "mean_absolute_difference_as_percent_of_the_mean_size": 17.5, "mean_absolute_difference_in_changes_between_members_as_percent_of_their_mean_size": 5.4}}}]}